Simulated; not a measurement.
{"formula": "Y4NiAl3", "space_group": "P4/mmm", "property": "electric field gradients and quadrupole couplings", "method": {"name": "r²SCAN", "program": "dft", "known_error": "In our tests on 74 crystals, none a known magnet or with a U, 83 quadrupole couplings lay typically 10% from the measured ones, but small ones can be far off, and in four salts with nearly degenerate d orbitals Fe's Mössbauer splittings were mostly 1.6 to 3 times too large."}, "notes": ["The gradients are for atoms at rest. Vzz is the tensor's principal value of largest size. A coupling is the size of eQVzz/h, for the isotope's tabulated quadrupole moment Q (Stone, IAEA, INDC(NDS)-0833, 2021). A site's number counts its element's sites in the structure's order.", "The gradients are those of the magnetic state, whose order, uneven filling of the orbitals or slight distortion can give a site a gradient or an asymmetry that the structure's symmetry forbids. Where it makes a site's atoms differ, the largest is given. An NQR line leaves out the hyperfine field of that order, which would split it."], "caution": "Some of these results are doubtful; see the notes after them.", "structure": {"cell": {"a": 3.508, "c": 14.537}, "sites": [["Y", "2g", 0, 0, 0.1109], ["Y", "2g", 0, 0, 0.3697], ["Ni", "1c", 0.5, 0.5, 0], ["Al", "1d", 0.5, 0.5, 0.5], ["Al", "2h", 0.5, 0.5, 0.241]], "relaxed_in": "r²SCAN", "starting_structure": "a calculated one from the Alexandria database"}, "values": {"sites": {"Y1": {"Vzz_1e21_V_per_m2": 2.14, "asymmetry": 0.0}, "Y2": {"Vzz_1e21_V_per_m2": -0.24, "asymmetry": 0.0}, "Ni": {"Vzz_1e21_V_per_m2": null}, "Al1": {"Vzz_1e21_V_per_m2": -0.56, "asymmetry": 0.0, "Vzz_axis": "along c", "isotope": "27Al", "quadrupole_coupling_size_MHz": 1.98, "highest_NQR_line_MHz": 0.594}, "Al2": {"Vzz_1e21_V_per_m2": -0.47, "asymmetry": 0.0, "Vzz_axis": "along c", "isotope": "27Al", "quadrupole_coupling_size_MHz": 1.66, "highest_NQR_line_MHz": 0.499}}}, "ground_state": {"method": "r²SCAN", "program": "dft", "energy_above_hull_meV_per_atom": 71, "magnetic_order": "antiferromagnetic", "kind_of_order_is_decided_in_this_method": false}, "notes_on_the_results": {"notes": ["In 10²¹ V/m², Vzz comes out as −0.1 (asymmetry 0.00) at Ni. That isn't given as a value, since it changes much with the k-points.", "By Löwdin's projections, Al1's p orbital along the axis of Vzz holds 0.80 electrons, and the two across it 0.76 each on average; Al2's p orbital along the axis of Vzz holds 0.84 electrons, and the two across it 0.77 each on average. These counts move charge from anions to cations, so they compare only between sites with like neighbours, and to about 0.03 electron. In our tests an imbalance of under 0.2 electron followed the gradient poorly.", "At Y1 and Y2, a coarser mesh of k-points may change the gradient by up to a quarter, or by 0.04 × 10²¹ V/m² where it is small.", "The remaining notes are on the crystal's structure and ground state.", "The magnetic order is undecided, since the lowest states are too close to rank with confidence. Only some starts reach its moments, and DFT often gives such a metal moments that the real one lacks, so this one's may not be real."]}, "run_times": {"this_property": ["r²SCAN single point with electric field gradients, 2 runs (16 atoms, spin-polarised): 33 s (256 k-points) and 57 s (675 k-points) on 16 vCPUs (Intel Xeon).", "r²SCAN single point (16 atoms, 256 k-points, spin-polarised): 43 s on 16 vCPUs (Intel Xeon).", "Together these used 35 vCPU-minutes."]}}